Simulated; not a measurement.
{"formula": "Mg10In6Ga", "space_group": "P-31m", "property": "orbital make-up of the electronic states", "method": {"name": "r²SCAN, with Löwdin's projections of the states", "program": "our DFT code", "known_error": "In our tests on 61 crystals, our DFT code and VASP agreed within 0.05 eV on a centre and 1 point on a share nine times in ten, but another choice of orbitals often changes a share by 10 to 60% of itself, and typically moves a centre by 0.1 eV, or by 0.3 for an early metal's d and 0.7 for a metal's p."}, "notes": ["Our DFT code projects the states on free atoms' orbitals, made orthogonal by Löwdin's method, and our own script averages over energy, so counts and shares are approximate.", "A shell's centre is the mean energy of the middle 80% of its filled states, over all its element's atoms, and its marks are the means around their 10% and 90% points. Its count includes its share of the bonds, so a formally empty shell has one too.", "Energies are from the Fermi level, and states are counted down to −17 eV. A shell may have gaps between its marks, so its centre is a mean and needn't be a level. Weight in a distant band can pull a mark far out, and the centre too.", "Densities of states are of both spins, and are converged to about 5%, except beside narrow peaks and in dips. Those at the Fermi level are averaged over about 0.1 eV, so beside a steep edge they take in its tail.", "The rest of the states lies in shells that aren't named, such as most elements' outer s, or in no orbital, as between the atoms. Most metals' empty p shells aren't projected on, so their neighbours' counts and shares take in part of that weight.", "These states are calculated without spin–orbit coupling, which would split In 5p."], "structure": {"cell": {"a": 8.645, "c": 6.007}, "sites": [["Mg", "2c", "1/3", "2/3", 0], ["Mg", "2d", "1/3", "2/3", 0.5], ["Mg", "6k", 0.2641, 0, 0.2742], ["In", "6k", 0.3866, 0, 0.7587], ["Ga", "1a", 0, 0, 0]], "relaxed_in": "r²SCAN", "starting_structure": "a calculated one from the Alexandria database"}, "values": {"filled_shells": {"In 5s": {"electrons_per_atom": 1.6, "centre_eV": -5.51, "lower_mark_eV": -7.9, "upper_mark_eV": -1.6}, "In 5p": {"electrons_per_atom": 3.1, "centre_eV": -2.58, "lower_mark_eV": -5.9, "upper_mark_eV": -0.5}, "Ga 4s": {"electrons_per_atom": 1.7, "centre_eV": -5.83, "lower_mark_eV": -8.2, "upper_mark_eV": -1.5}, "Ga 4p": {"electrons_per_atom": 2.8, "centre_eV": -2.52, "lower_mark_eV": -6.0, "upper_mark_eV": -0.5}}, "states_at_the_fermi_level_per_eV_per_atom": 0.42, "mean_states_per_eV_per_atom_in_ranges_from_the_fermi_level": {"−1.5 to 0 eV": 0.36, "−0.3 to 0 eV": 0.39, "0 to 0.3 eV": 0.42, "0 to 1.5 eV": 0.4}, "shares_at_the_fermi_level_percent": {"In 5p": 56, "Ga 4p": 8, "In 5s": 8, "Ga 4s": 1, "the rest": 26}, "states_at_the_fermi_level_per_eV_per_atom_of_its_element": {"In 5s": 0.092, "In 5p": 0.67, "Ga 4s": 0.089, "Ga 4p": 0.59}}, "ground_state": {"method": "r²SCAN", "program": "our DFT code", "energy_above_hull_meV_per_atom": 59, "magnetic_order": "none"}, "notes_on_the_results": {"notes": ["Within 1.5 eV of the Fermi level the density of states, per eV and atom and averaged over about 0.1 eV, is highest (0.45) at the upper end of that range. Within 1.5 eV of the Fermi level it is lowest (0.33) at −0.90 eV."]}, "run_times": {"this_property": ["Our DFT code, r²SCAN single point with density of states (17 atoms, 150 k-points, 891-point k-mesh for the density of states): 40 s on 16 vCPUs (Intel Xeon)."]}}